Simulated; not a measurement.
{"formula": "Mn4NiAuN2", "space_group": "P-6m2", "property": "plasma frequency and Fermi velocity", "method": {"name": "r²SCAN", "program": "The DFT code and BoltzTraP2 26.3.1", "known_error": "In our tests on 28 metals, its plasma frequencies missed the measured ones by 13% in the median and were mostly too high, most of all in the magnets Fe and FeSn, at 1.7 and 2.6 times the measured."}, "notes": ["BoltzTraP2 interpolated the bands from 483 irreducible k-points. The sums over the Fermi surface are at 300 K, without spin–orbit coupling, averaged over magnetic domains. The plasma frequency is Drude's, unscreened. All electrons are taken to have one mean free path λ, which isn't calculated. Correlations that make electrons heavier are left out.", "These are the figures of the magnetic order that is given, and can change much with that order.", "The remaining notes are on the crystal's structure and ground state.", "r²SCAN can give a metal moments that are too large, or that the real one lacks, and can choose the wrong order.", "r²SCAN's large moments on Mn made several metals' volumes over 5% too large in our tests."], "caution": "The crystal's structure or ground state is in some doubt; see the notes after the results.", "structure": {"cell": {"a": 2.907, "c": 12.966}, "sites": [["Mn", "2g", 0, 0, 0.3267], ["Mn", "2h", "1/3", "2/3", 0.1462], ["Ni", "1a", 0, 0, 0], ["Au", "1d", "1/3", "2/3", 0.5], ["N", "2i", "2/3", "1/3", 0.2397]], "relaxed_in": "r²SCAN", "starting_structure": "a calculated one from the Open Quantum Materials Database"}, "values": {"plasma_frequency_eV": 3.03, "rms_fermi_velocity_1e5_m_per_s": 3.48, "resistivity_times_mean_free_path_1e-16_ohm_m2": 20.7, "lowest_plasma_frequency_eV": 1.88, "highest_plasma_frequency_eV": 3.46, "resistivity_times_mean_free_path_along_best_axis_1e-16_ohm_m2": 16.4, "resistivity_times_mean_free_path_along_worst_axis_1e-16_ohm_m2": 42.7}, "ground_state": {"method": "r²SCAN", "program": "dft", "energy_above_hull_meV_per_atom": 97, "magnetic_order": "antiferromagnetic"}, "notes_on_the_results": {"notes": ["The plasma frequency is 3.46 eV in the ab plane and 1.88 along c, with a root mean square of 3.03. On their own k-mesh, these sums have 0.34 states per eV and atom at the Fermi level.", "The resistivity times λ is 16.4 × 10⁻¹⁶ Ω m² in the ab plane and 42.7 along c, with a harmonic mean of 20.7.", "The remaining notes are on the crystal's structure and ground state.", "In its magnetic order, a distortion shifts atoms by up to 0.06 Å, which is averaged out in the structure that is given."]}, "run_times": {"this_property": ["r²SCAN single point with band energies, 6 runs (16 atoms, 468 k-points, spin-polarised): from 33 s (bands at 210 k-points) to 2.5 min (bands at 320 k-points) on 16 vCPUs, summing to 8.0 min.", "BoltzTraP2, band interpolation and Boltzmann transport, 3 runs (16 atoms): from 5 s (16 bands, 82 irreducible k-points) to 5 s (18 bands, 483 irreducible k-points) on 4 vCPUs (AMD EPYC), summing to 15 s.", "Together these used 2.1 vCPU-hours."]}}